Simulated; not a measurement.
{"formula": "ScMnCu4Zn2", "space_group": "P4/mmm", "property": "magnetocrystalline anisotropy and orbital moments", "method": {"name": "r²SCAN with spin–orbit coupling, in the projected form, by second variation, summed by tetrahedra", "program": "dft", "known_error": "On 20 ferromagnetic metals in our tests, given their measured structures and orders, it had the measured easy direction for 16 and the anisotropy constant within a factor of two for 10, but another order can reverse its sign. r²SCAN has no unique form for spins that can tilt. On 60 random magnets with small cells, in the DFT code but with smearing, older PAW data and coarser k-meshes, the spin–orbit part in its multicollinear form, which we trust less, differed from the projected form's by a median of 21%, and had the other sign for 6. In the projected form, second variation came within 10% of self-consistent runs for 56 of the 58 of those that had both."}, "notes": ["The anisotropy is for 0 K, and includes the dipolar energy. We haven't tested the orbital moments against measurements.", "An element's sites are numbered as they come in the structure.", "The remaining notes are on the crystal's structure and ground state.", "r²SCAN can give a metal moments that are too large, or that the real one lacks, and can choose the wrong order."], "values": {"anisotropy_constant_MJ_per_m3": -0.15, "anisotropy_energy_meV_per_magnetic_atom": -0.099, "easy_plane_at_right_angles_to": "c", "direction_is_clear_of_the_k_point_error": true, "orbital_moments_μB": {"spins along c": {"Mn": 0.008, "Cu": 0.002}, "spins along a": {"Mn": 0.009, "Cu": 0.003}}}, "structure": {"cell": {"a": 4.272, "c": 5.969}, "sites": [["Sc", "1a", 0, 0, 0], ["Mn", "1d", 0.5, 0.5, 0.5], ["Cu", "4i", 0, 0.5, 0.2665], ["Zn", "1b", 0, 0, 0.5], ["Zn", "1c", 0.5, 0.5, 0]], "relaxed_in": "r²SCAN", "starting_structure": "a calculated one from the Open Quantum Materials Database"}, "ground_state": {"method": "r²SCAN", "program": "dft", "energy_above_hull_meV_per_atom": 72, "magnetic_order": "antiferromagnetic"}, "notes_on_the_results": {"notes": ["In the calculated order, spins are parallel out to 4.27 Å, and opposed in all of the Mn–Mn pairs at 5.97 Å and in none at 6.04 Å. The real crystal's pattern can be another.", "Spin–orbit coupling is added to the collinear state by second variation. In r²SCAN the spin moments within atomic spheres are Mn ±3.84, Zn1 ±0.03 μB.", "The spins lie in the plane at right angles to c. Along c they cost 0.099 meV per magnetic atom more, so K = −0.146 MJ/m³, to within about 0.003 from the k-points and how they are summed.", "In meV per magnetic atom, the energy along a less that along c is made of −0.034 from spin–orbit coupling in second variation with smearing, +0.001 from removing the smearing and −0.066 from the dipolar fields between the atoms (without a sample's shape). Half the change in each element's spin–orbit energy is Sc −0.001, Mn −0.015, Cu −0.025, Zn +0.008. That splits what two elements cause together equally between them, and would add up to the first part if second order were exact.", "Orbital moments are means over a site's atoms, projected on orthogonalised (Löwdin) atomic orbitals, in second variation, and positive where parallel to the atom's spin.", "The dipolar part is summed over the spin density of the run without spin–orbit coupling. It leaves out each atom's field on itself, taking an atom to be all the points that lie nearest to it. With touching spheres as the atoms, it would be −0.064 meV per magnetic atom, in place of −0.066.", "In its projected form, r²SCAN sees the spin density only along the direction that is being tested, so a tilt of the spins away from that direction has no exchange field.", "The finest k-mesh has 1,728 points. The directions' energies are summed on it by tetrahedra, which have no smearing but converge more slowly with the k-mesh. The density, the spin and orbital moments and the elements' shares have a Gaussian smearing of 0.1 eV. The PAW data and the cutoff, of 528 eV, are the defaults of the DFT code."]}, "run_times": {"this_property": ["r²SCAN single point (16 atoms, 216 k-points, spin-polarised): 19 s on 8 vCPUs (Intel Xeon).", "NumPy and SciPy, dipolar sum over the spin density: 5 s on 8 vCPUs (Intel Xeon).", "r²SCAN single point with force-theorem magnetic anisotropy, continued from the converged state (16 atoms, 216 k-points, 1,728-point k-mesh for the non-self-consistent bands, spin-polarised): 3.7 min on 8 vCPUs (Intel Xeon).", "Together these used 33 vCPU-minutes."]}}